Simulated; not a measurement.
{"formula": "ScAsO4", "space_group": "I4_1/amd", "property": "effective masses", "method": {"name": "r²SCAN without spin–orbit coupling or phonons, as the bare bands' conductivity masses, averaged over each edge's carriers at 300 K", "program": "The DFT code and BoltzTraP2 26.3.1", "known_error": "In our tests against HSE06 with spin–orbit coupling, r²SCAN's mean masses were 8% off for the electrons of 12 semiconductors and 13% off for the holes of nine, which were mostly too light."}, "notes": ["A carrier's mass is the harmonic mean over directions.", "The distance to the next band is the least at one k-point, among the states within 0.1 eV of the edge.", "The remaining notes are on the crystal's structure and ground state.", "The gap in r²SCAN is typically 20 to 30% too narrow, by our tests."], "structure": {"origin_choice": 2, "cell": {"a": 6.726, "c": 6.119}, "sites": [["Sc", "4a", 0, 0.75, 0.125], ["As", "4b", 0, 0.25, 0.375], ["O", "16h", 0, 0.0632, 0.1917]], "relaxed_in": "r²SCAN", "starting_structure": "a calculated one from the Materials Project"}, "values": {"electron_mass_mₑ": 0.6, "electron_masses_by_direction_mₑ": {"in the ab plane": 0.62, "along c": 0.56}, "electron_density_of_states_mass_mₑ": 0.58, "effective_density_of_conduction_states_at_300_K_per_cm3": 1.1e+19, "conduction_bottom_at": "Γ", "distance_to_the_next_conduction_band_eV": 0.87, "hole_mass_mₑ": 2.7, "hole_masses_by_direction_mₑ": {"in the ab plane": 2.1, "along c": 6.2}, "hole_density_of_states_mass_mₑ": 4.1, "effective_density_of_valence_states_at_300_K_per_cm3": 2.1e+20, "valence_top_at": "Γ", "distance_to_the_next_valence_band_eV": 0.08}, "ground_state": {"method": "r²SCAN", "program": "dft", "energy_above_hull_meV_per_atom": 0, "magnetic_order": "none"}, "run_times": {"this_property": ["r²SCAN single point with band energies, 3 runs (12 atoms, 4×4×4 k-mesh): from 3 s (bands at 1 k-point) to 10 s (bands at 117 k-points) on 4 vCPUs (AMD EPYC), summing to 19 s.", "r²SCAN single point with band energies, 3 runs (12 atoms, 4×4×4 k-mesh): from 4 s (bands at 196 k-points) to 8 s (bands at 320 k-points) on 16 vCPUs (AMD EPYC), summing to 18 s.", "BoltzTraP2, band interpolation and Boltzmann transport (12 atoms, 7 bands, 331 irreducible k-points): 7 s on 4 vCPUs (AMD EPYC).", "Together these used 6.5 vCPU-minutes."]}}